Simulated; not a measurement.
{"formula": "CaPdIn", "space_group": "P-62m", "property": "Bader charges", "method": {"name": "r²SCAN, with Bader's analysis of the density", "program": "our DFT code", "known_error": "In our tests on over 100 crystals, our DFT code's and VASP's mean charges of an element differed by 0.01 e in the median, and by about 0.3 e at most, in perchlorates, where our DFT code's match a calculation with all the electrons."}, "notes": ["Sites are numbered by element in the order of the structure's list, and are given only where an element's atoms differ by 0.05 e or more.", "A Bader charge is not an oxidation state: in a salt it's usually smaller, and in an alloy it also counts how the atoms share the space.", "Our own script averages the atoms' charges, and gives any maximum of the density on a bond between two like atoms of a non-metal or metalloid to those atoms.", "Electrons between the atoms, as in an electride, count as an atom's unless the density has a maximum there."], "caution": "The crystal's structure or ground state is in some doubt; see the notes after the results.", "structure": {"cell": {"a": 7.533, "c": 4.124}, "sites": [["Ca", "3f", 0.4085, 0, 0], ["Pd", "1a", 0, 0, 0], ["Pd", "2d", "1/3", "2/3", 0.5], ["In", "3g", 0.7462, 0, 0.5]], "relaxed_in": "r²SCAN", "starting_structure": "a calculated one from the Alexandria database"}, "values": {"mean_charges_e": {"Ca": 1.37, "Pd": -1.27, "In": -0.11}, "charges_of_unlike_sites_e": {"Pd1": -1.16, "Pd2": -1.32}, "mean_basin_volumes_Å3": {"Ca": 14.0, "Pd": 27.9, "In": 25.6}}, "ground_state": {"method": "r²SCAN", "program": "our DFT code", "energy_above_hull_meV_per_atom": 23, "magnetic_order": "none"}, "notes_on_the_results": {"notes": ["The remaining notes are on the crystal's structure and ground state.", "The crystal lies 23 meV per atom above another structure of this formula, one from the Materials Project in space group Pnma."]}, "run_times": {"this_property": ["Our DFT code, r²SCAN single point with Bader charges (9 atoms, 588 k-points): 29 s on 4 vCPUs (AMD EPYC)."]}}